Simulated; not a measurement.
{"material": "amorphous Al₅₀Ti₅₀ oxide", "nominal_atomic_percent": {"Al": 18.18, "O": 63.64, "Ti": 18.18}, "how_its_cells_were_made": "The learned potential PET-MAD-S 1.6 cooled 6 melts of about 99 atoms (starting temperature 3100 to 3400 K) at 67 to 75 K/ps, with its pressure corrected to DFT's, to 45% of their starting temperature, and then to 300 K in a few ps. VASP, in r²SCAN+rVV10 without spin, then relaxed each glass's atoms and volume at 0 K. Springs kept the hot anions from pairing. So fast a quench leaves more disorder than a real glass has, and the composition may really crystallise or unmix.", "cell": "Number 1 of 6. One cell's values scatter about the glass's.", "atoms_in_the_cell": {"Al": 18, "O": 63, "Ti": 18}, "structure": {"method": "A learned potential's quench, last relaxed in r²SCAN+rVV10 by our DFT code.", "cubic_cell_side_angstrom": 10.167, "positions_angstrom": {"Al": [[5.83, 7.39, 3.33], [3.96, 2.31, 4.7], [8.35, 9.09, 6.04], [5.77, 10.11, 6.57], [6.55, 6.81, 0.16], [1.84, 4.05, 6.46], [2.69, 0.48, 2.51], [3.39, 4.87, 4.13], [1.91, 0.95, 9.97], [2.25, 1.51, 7.45], [5.62, 4.52, 6.45], [9.89, 0.2, 3.55], [0.61, 7.76, 4.84], [3.63, 3.72, 9.0], [6.52, 3.9, 3.47], [3.16, 7.64, 2.77], [4.36, 5.39, 1.32], [1.14, 8.46, 7.96]], "O": [[4.9, 8.56, 6.59], [0.58, 4.01, 5.2], [2.96, 2.52, 6.18], [2.26, 4.56, 8.1], [9.19, 6.1, 3.24], [4.92, 4.01, 4.76], [5.51, 0.96, 7.97], [1.73, 0.03, 8.26], [8.12, 0.25, 9.97], [7.61, 8.2, 0.53], [6.58, 5.84, 3.72], [1.62, 9.9, 1.16], [5.58, 5.29, 10.05], [4.28, 7.36, 4.33], [4.74, 0.75, 5.28], [9.55, 8.74, 7.38], [0.06, 4.19, 10.01], [9.72, 6.52, 5.71], [7.15, 9.16, 7.54], [2.79, 7.63, 0.93], [2.85, 7.8, 8.35], [2.65, 3.29, 3.81], [4.84, 6.13, 6.83], [4.28, 1.54, 3.04], [6.64, 2.09, 3.87], [9.47, 9.01, 2.25], [0.21, 1.71, 9.94], [5.49, 7.65, 9.11], [7.85, 5.63, 0.71], [6.67, 8.95, 3.16], [0.79, 2.49, 7.28], [7.2, 0.25, 5.42], [0.09, 8.58, 9.7], [7.91, 2.91, 9.73], [8.3, 1.75, 7.43], [7.35, 7.66, 5.54], [6.21, 0.7, 1.69], [5.01, 3.77, 7.93], [2.68, 5.5, 5.6], [6.55, 2.97, 6.44], [9.2, 4.38, 7.64], [1.37, 0.91, 3.59], [3.85, 9.33, 2.81], [1.8, 8.1, 6.14], [7.96, 4.0, 4.65], [2.83, 1.75, 1.21], [5.33, 7.01, 1.63], [2.91, 2.11, 8.94], [7.89, 3.63, 2.04], [3.08, 4.73, 0.23], [9.5, 1.69, 4.64], [5.38, 2.67, 10.02], [3.3, 5.79, 2.69], [5.4, 4.07, 2.07], [0.14, 3.49, 2.29], [1.46, 7.85, 3.29], [0.58, 6.54, 8.35], [7.83, 6.96, 8.55], [7.15, 5.55, 6.59], [4.11, 10.07, 10.08], [8.91, 1.1, 2.23], [9.65, 9.14, 4.81], [0.55, 6.34, 0.99]], "Ti": [[6.43, 2.38, 8.23], [0.71, 8.3, 1.27], [7.86, 2.13, 5.38], [9.55, 2.73, 8.36], [0.8, 2.85, 3.92], [3.55, 7.31, 6.11], [1.36, 5.34, 9.66], [7.75, 9.73, 1.5], [4.63, 1.36, 0.9], [8.44, 8.9, 9.01], [3.87, 8.28, 9.73], [9.38, 5.24, 1.72], [6.34, 7.28, 7.22], [9.19, 6.13, 7.51], [6.7, 4.01, 0.62], [8.1, 5.85, 4.81], [9.24, 2.42, 1.07], [5.7, 0.39, 3.63]]}}, "density": {"method": "The volume that VASP's r²SCAN+rVV10 gave after the learned potential's quench.", "known_error": "It was 4% from the measured density (root mean square) in 45 oxide glasses and dense films.", "g_per_cm3": 3.72}, "thermal_conductivity": {"method": "Calculated by the harmonic theory of Allen and Feldman, in r²SCAN+rVV10 without spin, by our plane-wave PAW DFT code. That relaxed the cell's atoms again at its volume, to 0.003 eV/Å, and found its force constants by perturbation theory, at 500 eV and Γ. They were interpolated to 4×4×4 wavevectors, with the long-ranged forces of the Born charges. A mode's diffusivity sums its couplings to the others by the heat flux, and we gave that sum's delta function a Gaussian's standard deviation of 1.4 meV, which is four spacings of the lower half of the modes. The modes have Bose–Einstein statistics, and the structure is frozen at every temperature. Anharmonicity, the long free paths of sound waves, any electrons' heat and a film's interfaces are left out.", "known_error": "It usually reads low, and it failed its check on films. For about 55 bulk oxide glasses at room temperature, it gave a median 0.8 of the measured value, and 0.65 to 1.1 for eight in ten. About a quarter of those were measured as diffusivities, which we multiplied by our own heat capacities. For 19 oxide and nitride films the median was 0.8 too, but that range was 0.5 to 1.6, and it predicted the changes between one laboratory's films no better than assuming none. In–Zn and In–Ga–Zn oxides read 0.45 to 0.75, and no oxide of Hf or Zr could be checked. Other temperatures are nearly unchecked, and the cold values can be much lower still, as Si₃N₄'s was at 100 K.", "at_300_k_w_per_m_k": 1.38, "along_x_y_and_z_at_300_k_w_per_m_k": [1.34, 1.36, 1.43], "by_temperature_w_per_m_k": {"100 K": 0.529, "150 K": 0.837, "200 K": 1.07, "250 K": 1.25, "300 K": 1.38, "400 K": 1.54, "500 K": 1.64, "600 K": 1.69}}, "dielectric_response": {"method": "Perturbation theory in r²SCAN+rVV10 by our DFT code, on a shifted 2×2×2 mesh, with the ions' part from the harmonic modes at Γ. One soft mode can dominate that part in a cell.", "known_error": "These weren't themselves checked against measurements. In 356 oxide cells both constants were a median 2% above those of a method in VASP, whose static constant erred by about 25% against measured oxides. That one was 1.6 to 1.8 times too high for five of nine films with much La or Zr, and only 0.4 to 0.6 of the four highest measured constants, those of Nb₂O₅, SrTa₂O₆, LaLuO₃ and a bismuth borate.", "electronic_dielectric_constant": 4.34, "static_dielectric_constant": 19.5, "mean_born_charges_e": {"Al": 3.15, "O": -2.24, "Ti": 4.7}}, "run_times": ["r²SCAN+rVV10 relaxation, perturbation theory with a field and Allen–Feldman sums in our DFT code (99 atoms): 335 s on 16 vCPUs (AMD EPYC)."]}